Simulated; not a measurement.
{"material": "amorphous Ge₁₁Si₅Te₆₈Se₁₆", "nominal_atomic_percent": {"Ge": 11.0, "Se": 16.0, "Si": 5.0, "Te": 68.0}, "how_its_cells_were_made": "A learned potential (a NEP) cooled 6 melts of about 100 atoms (starting temperature 1200 K) at 0.7 K/ps, under 0.3 GPa, and another, PET-MAD, annealed them. VASP, in r²SCAN+rVV10 without spin, then relaxed each glass's atoms and volume at 0 K. The melts were cooled under a load, which was chosen to bring six trial glasses near their measured densities. So fast a quench leaves more disorder than a real glass has, and the composition may really crystallise or unmix.", "cell": "Number 4 of 6. One cell's values scatter about the glass's.", "atoms_in_the_cell": {"Ge": 11, "Se": 16, "Si": 5, "Te": 68}, "structure": {"method": "A learned potential's quench, last relaxed in r²SCAN+rVV10 by our DFT code.", "cubic_cell_side_angstrom": 15.194, "positions_angstrom": {"Ge": [[6.59, 10.08, 8.29], [5.31, 3.4, 15.07], [12.58, 6.12, 9.51], [5.56, 4.4, 5.29], [4.91, 2.31, 9.76], [3.89, 12.65, 8.5], [2.13, 1.29, 1.19], [9.14, 10.58, 5.55], [5.68, 11.83, 5.33], [9.93, 14.0, 14.43], [0.12, 8.47, 14.37]], "Se": [[5.45, 9.65, 6.25], [13.29, 8.9, 13.24], [14.57, 9.29, 8.26], [2.86, 11.79, 2.64], [5.01, 1.75, 7.42], [3.12, 14.7, 15.17], [2.82, 10.49, 8.69], [6.28, 1.21, 14.83], [11.67, 8.21, 10.27], [7.99, 2.9, 2.82], [5.88, 8.46, 9.91], [8.93, 9.69, 7.78], [1.79, 0.13, 3.24], [5.47, 14.15, 2.74], [3.97, 13.31, 6.21], [2.7, 3.23, 9.71]], "Si": [[0.75, 11.1, 8.03], [3.27, 13.97, 2.15], [8.14, 1.58, 0.93], [2.92, 2.67, 7.49], [5.12, 11.91, 3.0]], "Te": [[0.12, 2.29, 15.09], [14.6, 12.31, 11.87], [1.9, 9.0, 12.52], [13.29, 6.55, 3.32], [2.86, 6.24, 2.74], [1.99, 2.09, 12.92], [3.89, 3.03, 2.05], [2.69, 14.34, 10.07], [9.17, 11.08, 11.81], [6.97, 6.03, 7.06], [10.94, 5.41, 2.19], [4.67, 6.8, 8.37], [2.56, 11.52, 13.4], [14.94, 4.25, 3.93], [11.74, 7.65, 14.9], [11.42, 0.71, 7.25], [7.68, 1.39, 4.89], [14.98, 13.1, 9.21], [6.32, 12.43, 9.37], [12.86, 6.08, 6.89], [6.06, 10.27, 1.31], [8.23, 3.62, 8.43], [5.22, 11.51, 14.12], [14.89, 5.71, 10.67], [11.38, 11.88, 14.61], [12.73, 13.2, 1.52], [13.47, 0.03, 4.23], [10.5, 0.49, 4.61], [2.99, 4.81, 6.14], [9.26, 7.46, 10.14], [8.11, 12.96, 5.34], [14.62, 1.68, 9.39], [11.76, 10.18, 5.21], [12.96, 5.17, 14.61], [0.35, 9.75, 1.42], [5.05, 0.13, 11.17], [9.73, 3.0, 14.73], [6.97, 6.95, 13.62], [12.96, 12.63, 6.19], [8.0, 9.04, 3.76], [9.48, 6.04, 4.56], [15.11, 12.37, 0.38], [0.7, 8.08, 4.53], [3.27, 7.36, 0.33], [10.53, 12.19, 9.63], [14.89, 14.8, 13.13], [5.32, 6.71, 3.81], [7.05, 5.28, 0.58], [11.16, 4.01, 10.21], [9.49, 10.14, 1.63], [13.71, 3.29, 11.5], [0.45, 12.15, 5.71], [1.11, 1.12, 6.65], [13.41, 2.32, 2.62], [11.48, 0.95, 13.93], [3.88, 4.2, 13.05], [8.04, 13.4, 12.72], [6.76, 3.85, 10.74], [8.96, 0.53, 8.54], [11.94, 14.01, 11.1], [0.56, 5.99, 15.0], [10.07, 1.02, 11.14], [12.08, 9.36, 2.28], [0.88, 7.43, 7.24], [8.96, 14.49, 1.6], [14.55, 3.34, 6.98], [9.18, 5.7, 12.28], [10.87, 4.25, 6.11]]}}, "density": {"method": "The volume that VASP's r²SCAN+rVV10 gave after the learned potential's quench.", "known_error": "It was about 4% under the measured density in 32 chalcogenide glasses and films.", "g_per_cm3": 5.15}, "thermal_conductivity": {"method": "Calculated by the harmonic theory of Allen and Feldman, in r²SCAN+rVV10 without spin, by our plane-wave PAW DFT code. That relaxed the cell's atoms again at its volume, to 0.003 eV/Å, and found its force constants by perturbation theory, at 300 eV and Γ. They were interpolated to 4×4×4 wavevectors. The long-ranged forces of the Born charges are left out in this cell, where the filled and empty levels at that k-point, which may be a defect's, lie within 0.5 eV, and the levels there are smeared by 0.05 eV. A mode's diffusivity sums its couplings to the others by the heat flux, and we gave that sum's delta function a Gaussian's standard deviation of 0.28 meV, which is four spacings of the lower half of the modes. The modes have Bose–Einstein statistics, and the structure is frozen at every temperature. Anharmonicity, the long free paths of sound waves, any electrons' heat and a film's interfaces are left out.", "known_error": "It usually reads low, and it failed its check on changes. For about 35 chalcogenide glasses and films at room temperature, it gave a median of about 0.75 of the measured value, and 0.6 to 1.15 for eight in ten. Most bulk selenides read about 0.7, as did Ge₂Sb₂Te₅, the best-measured film, while one laboratory's films and two Te-rich glasses mostly read high. It followed the changes among bulk Ge–Ga–Se glasses, but among like tellurides it did worse than assuming none. Other temperatures are unchecked, and many such glasses soften or crystallise below 600 K.", "at_300_k_w_per_m_k": 0.116, "along_x_y_and_z_at_300_k_w_per_m_k": [0.134, 0.11, 0.105], "by_temperature_w_per_m_k": {"100 K": 0.111, "150 K": 0.114, "200 K": 0.116, "250 K": 0.116, "300 K": 0.116, "400 K": 0.117, "500 K": 0.117, "600 K": 0.117}}, "run_times": ["r²SCAN+rVV10 relaxation, perturbation theory and Allen–Feldman sums in our DFT code (100 atoms): 3,252 s on 16 vCPUs (AMD EPYC)."]}